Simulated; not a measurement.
{"formula": "LaN", "space_group": "Fm-3m", "property": "sound speeds, the Debye temperature, and rough estimates of the thermal conductivity", "method": {"name": "Christoffel's equation for sound, starting from the crystal as relaxed in revPBE", "program": "dft", "run_in": "revPBE", "by_quantity": ["Debye temperature, longitudinal speed of sound, transverse speed of sound: revPBE, from the elastic constants"], "in_general": "The elastic constants, from strained cells in the ground state's own method, give the speeds and the Debye temperature. Cahill's model gives the conductivity of a glass, and Slack's formula a rough one for the crystal, with no scattering calculated and the anharmonicity guessed from Poisson's ratio. In our test on 51 measured crystals, with r²SCAN's elastic constants, Slack's was typically off by a factor of 2.6, either way. The ground state's own program gives the stresses. Our own scripts fit the elastic constants to them, and apply the published formulas."}, "structure": {"cell": {"a": 5.337}, "sites": [["La", "4a", 0, 0, 0], ["N", "4b", 0.5, 0.5, 0.5]], "relaxed_in": "revPBE", "starting_structure": "a measured one from the Crystallography Open Database"}, "values": {"longitudinal_sound_speed_of_a_polycrystal_in_km/s": 5.55, "shear_sound_speed_of_a_polycrystal_in_km/s": 3.13, "Debye_mean_of_the_sound_speeds_in_km/s": 3.48, "highest_sound_speed_in_any_direction_in_km/s": 5.65, "lowest_sound_speed_in_any_direction_in_km/s": 2.95, "acoustic_impedance_of_a_polycrystal_in_MRayl": 37.1, "Debye_temperature_from_the_elastic_constants_in_K": 389, "least_lattice_thermal_conductivity_at_300_K_by_Cahill's_model_in_W/(m_K)": 0.83, "lattice_thermal_conductivity_at_300_K_by_Slack's_formula_in_W/(m_K)": null}, "notes_on_the_results": {"notes": ["Sound, from the elastic constants by the DFT code's revPBE: in a polycrystal 5.55 km/s lengthwise and 3.13 in shear, from a bulk modulus of 118 GPa, a shear modulus of 65.6 GPa and a density of 6.68 g/cm³. Its acoustic impedance is 37.1 MRayl.", "The three waves' speeds in km/s are 5.41, 3.26 and 3.26 along a. Over all directions they range from 2.95 to 5.65.", "Debye temperature: 389 K, from a mean speed of 3.48 km/s, which is over the single crystal's directions and weights the slowest waves most.", "Cahill's model gives 0.83 W/(m K) at 300 K for the conductivity that its lattice would have as a glass, which is roughly the least that it could have.", "In revPBE it is a metal, whose electrons carry and scatter heat, so Slack's estimate is left out."]}, "run_times": {"this_calculation": ["revPBE relaxation in a fixed cell for the elastic constants, 2 runs (2 atoms, 22×22×22 k-mesh, 1 step): 3 to 5 s each on 16 vCPUs (AMD EPYC)."]}}